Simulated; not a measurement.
{"formula": "NiPt2Sn8", "space_group": "P-1", "property": "relaxed structure and formation energy", "method": {"name": "r²SCAN", "program": "our DFT code", "known_error": "On alloys and other crystals with few anions or none in our tests, it missed measured formation enthalpies by 0.05 eV per atom and volumes by 1.5% on average. Its competing phases and elements may have used any of our builds. Put on one zero, their energies agreed within 0.13 meV per atom in nine of ten, but about one magnetic run in fifty ended in another state."}, "notes": ["DFT took every step of the relaxation. No distortion of lower symmetry was looked for, except any that an order of spins or orbitals brings, so the crystal may be unstable against one.", "The values with spin–orbit coupling rest on a further run, with no atom moved. All the others leave it out. In our tests on six compounds, our DFT code and VASP differed by 0.01 eV per atom on average in the coupling's effect on the formation energy.", "The hull is built from a list of measured and predicted phases of these elements, in the same method. Most of those were relaxed by a learned potential and then loosely by DFT, which in a few left the potential's cell as it was.", "In our tests the cohesive energies of 22 transition metals missed by 0.4 eV per atom on average, and a compound carries its elements' errors in proportion.", "The states at the Fermi level are averaged over about 0.1 eV.", "A label such as Sn1 counts that element's sites, in the structure's order.", "The formation energy is relative to ferromagnetic fcc Ni, fcc Pt and grey Sn.", "Our list of phases has no other structure of this formula, so none was compared.", "r²SCAN puts grey tin, the reference for Sn, about 0.1 eV per atom too far below white tin, the metal (against the real difference in Mehl et al., arXiv:2010.07168). So a metal's formation energy can be about 0.1 eV too high for each Sn atom, as our fit to measured intermetallics also finds, with a wide scatter. That changes its energy above the hull only where elemental Sn is a competing phase."], "caution": "Some of these results are doubtful; see the notes after them.", "structure": {"cell": {"a": 5.598, "b": 6.817, "c": 7.036, "alpha": 105.95, "beta": 91.57, "gamma": 98.07}, "sites": [["Ni", "1a", 0, 0, 0], ["Pt", "2i", 0.3314, 0.4331, 0.6273], ["Sn", "2i", 0.1732, 0.6791, 0.4054], ["Sn", "2i", 0.1802, 0.6691, 0.9602], ["Sn", "2i", 0.2776, 0.0838, 0.7423], ["Sn", "2i", 0.3391, 0.1889, 0.2527]], "relaxed_in": "r²SCAN", "before_relaxation": {"source": "a calculated one from the Alexandria database", "space_group": "P-1", "cell": {"a": 5.555, "b": 6.87, "c": 7.24, "alpha": 105.35, "beta": 91.83, "gamma": 98.3}, "sites": [["Ni", "1a", 0, 0, 0], ["Pt", "2i", 0.3349, 0.4386, 0.6312], ["Sn", "2i", 0.1733, 0.6903, 0.4139], ["Sn", "2i", 0.1827, 0.666, 0.96], ["Sn", "2i", 0.2889, 0.0947, 0.7551], ["Sn", "2i", 0.327, 0.1916, 0.261]]}}, "values": {"formation_energy_eV_per_atom": -0.168, "energy_above_hull_meV_per_atom": 109, "cohesive_energy_eV_per_atom": 4.0, "band_gap_eV": 0.0, "states_at_fermi_level_per_eV_per_atom": 0.35, "unenhanced_sommerfeld_coefficient_mJ_per_K2_per_mol_of_atoms": 0.83, "density_g_per_cm3": 9.11, "volume_Å3_per_atom": 23.18, "magnetic_order": "none", "formation_energy_with_spin_orbit_eV_per_atom": -0.153, "band_gap_with_spin_orbit_eV": 0.0, "states_at_fermi_level_with_spin_orbit_per_eV_per_atom": 0.35, "dimensions_of_bonding": 3, "is_polar": false, "nearest_neighbours_Å": {"Ni–Sn": 2.51, "Pt–Sn": 2.69}, "neighbours": {"Ni": "6 Sn (2 at 2.51 and 4 at 2.55 Å) [octahedron, angles 86 to 94°]", "Pt": "7 Sn at 2.69 to 2.98 Å and 1 Pt at 2.86 Å", "Sn1": "3 Pt (1 at 2.80, 1 at 2.81 and 1 at 2.98 Å) and 8 Sn at 3.07 to 3.58 Å", "Sn2": "1 Ni at 2.55 Å, 1 Pt at 2.69 Å (Ni–Sn–Pt 127°) and 4 Sn at 3.03 to 3.35 Å", "Sn3": "1 Ni at 2.55 Å, 1 Pt at 2.70 Å (Ni–Sn–Pt 127°) and 10 Sn (2 at 3.04 to 3.07 and 8 at 3.46 to 3.72 Å)", "Sn4": "1 Ni at 2.51 Å, 2 Pt at 2.71 and 2.85 Å and 8 Sn at 3.04 to 3.69 Å"}, "lowest_mixture_of_other_formulas": [{"formula": "PtSn2", "space_group": "Fm-3m", "share_of_atoms": 0.545, "formation_energy_eV_per_atom": -0.438, "structure_is_from": "the Materials Project"}, {"formula": "Sn", "share_of_atoms": 0.273}, {"formula": "NiSn", "space_group": "P6_3/mmc", "share_of_atoms": 0.182, "formation_energy_eV_per_atom": -0.21}], "energy_above_that_mixture_meV_per_atom": 109, "lower_form_from_a_second_start": {"space_group": "P-1", "cell": {"a": 5.27, "b": 6.676, "c": 7.885, "alpha": 106.86, "beta": 89.73, "gamma": 104.41}, "sites": [["Ni", "1a", 0, 0, 0], ["Pt", "2i", 0.3156, 0.4384, 0.6236], ["Sn", "2i", 0.2056, 0.7335, 0.4578], ["Sn", "2i", 0.1704, 0.6613, 0.9332], ["Sn", "2i", 0.3525, 0.1541, 0.8044], ["Sn", "2i", 0.2944, 0.18, 0.2771]]}}, "notes_on_the_results": {"notes": ["Started from a learned potential's guess instead, DFT relaxes the crystal into another form, with space group P-1 and 23.31 Å³ per atom, which is 4 meV per atom lower.", "Neighbours in that form: Ni has 6 Sn (2 at 2.49, 2 at 2.55 and 2 at 2.61 Å) [octahedron]. Pt has 7 Sn at 2.68 to 3.02 Å and 1 Pt at 2.89 Å. Sn1 has 3 Pt (1 at 2.70, 1 at 2.83 and 1 at 3.02 Å) and 4 Sn (2 at 3.20, 1 at 3.23 and 1 at 3.41 Å). Sn2 has 1 Ni at 2.55 Å, 1 Pt at 2.68 Å and 2 Sn at 2.89 and 3.02 Å. Sn3 has 1 Ni at 2.61 Å, 1 Pt at 2.73 Å and 4 Sn at 3.02 to 3.23 Å. Sn4 has 1 Ni at 2.49 Å, 2 Pt at 2.75 and 2.76 Å and 8 Sn at 3.17 to 3.63 Å.", "The other values and the later notes are of the crystal, and not of that form.", "No moments survive from a start with parallel spins."]}, "run_times": {"relaxation_and_ground_state": ["The learned potential PET-OMat, first guess at the structure, which DFT may not use (11 atoms): 12 s on 4 vCPUs (AMD EPYC).", "Our DFT code, r²SCAN single point, 2 runs (11 atoms, spin-polarised): 26 s (36 k-points) and 30 s (45 k-points) on 4 vCPUs (Intel Xeon).", "Our DFT code, r²SCAN single point, 6 runs (11 atoms): from 6 s (140 k-points, light settings) to 48 s (360 k-points) on 16 vCPUs, summing to 1.8 min.", "Our DFT code, r²SCAN relaxation, 5 runs (11 atoms): from 11 s (60 k-points, 6 steps) to 52 s (360 k-points, 5 steps) on 16 vCPUs (AMD EPYC), summing to 2.9 min.", "Our DFT code, r²SCAN single point with band energies (11 atoms, 200 k-points, bands at 454 k-points): 29 s on 16 vCPUs (AMD EPYC).", "Our DFT code, r²SCAN single point with density of states (11 atoms, 90 k-points, 720-point k-mesh for the density of states): 19 s on 16 vCPUs (AMD EPYC).", "Our DFT code, r²SCAN+SOC single point with density of states (11 atoms, 90 k-points, 720-point k-mesh for the density of states): 96 s on 16 vCPUs (Intel Xeon).", "Together these used 2.0 vCPU-hours."]}}